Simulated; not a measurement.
{"formula": "NiHfSnS3", "space_group": "Cmcm", "property": "Bader charges", "method": {"name": "r²SCAN+rVV10, with Bader's analysis of the density", "program": "our DFT code", "known_error": "In our tests on over 100 crystals, our DFT code's and VASP's mean charges of an element differed by 0.01 e in the median, and by about 0.3 e at most, in perchlorates, where our DFT code's match a calculation with all the electrons."}, "notes": ["A Bader charge is not an oxidation state: in a salt it's usually smaller, and in an alloy it also counts how the atoms share the space.", "Our own script averages the atoms' charges, and gives any maximum of the density on a bond between two like atoms of a non-metal or metalloid to those atoms.", "The values leave out spin–orbit coupling."], "caution": "The crystal's structure or ground state is in some doubt; see the notes after the results.", "values": {"mean_charges_e": {"Ni": 0.18, "Hf": 2.15, "Sn": 0.91, "S": -1.08}, "mean_basin_volumes_Å3": {"Ni": 11.5, "Hf": 12.0, "Sn": 23.4, "S": 23.3}}, "structure": {"cell": {"a": 3.604, "b": 13.356, "c": 9.694}, "sites": [["Ni", "4c", 0, 0.4327, 0.25], ["Hf", "4a", 0, 0, 0], ["Sn", "4c", 0, 0.784, 0.25], ["S", "4c", 0, 0.0501, 0.25], ["S", "8f", 0, 0.3668, 0.0359]], "relaxed_in": "r²SCAN+rVV10", "starting_structure": "a calculated one from the Alexandria database"}, "ground_state": {"method": "r²SCAN+rVV10", "program": "our DFT code", "energy_above_hull_meV_per_atom": 101, "magnetic_order": "none"}, "notes_on_the_results": {"notes": ["The remaining notes are on the crystal's structure and ground state.", "In r²SCAN+rVV10, a gap as narrow as this crystal's is often half the real one, or less."]}, "run_times": {"this_property": ["Our DFT code, r²SCAN+rVV10 single point with Bader charges (12 atoms, 160 k-points): 38 s on 4 vCPUs (AMD EPYC)."]}}